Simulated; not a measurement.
{"property": "binding of a point defect to a dislocation", "host": "C", "host_structure": "diamond-cubic", "dislocation": "30° Shockley partial", "burgers_vector": "1/6⟨112⟩, 1.45 Å long", "line": "⟨110⟩", "glide_plane": "{111}", "form": "glide set, with its core atoms paired along the line", "defect": "B in place of C", "series": ["Substitutes for C, and its vacancy, at the 30° Shockley partial in diamond, by defect", "B in place of C at the dislocations of diamond, by dislocation", "Substitutional B at the 30° Shockley partial in diamond-cubic elements, by host"], "definition": "The defect's energy in the perfect crystal less that at its best place found at the core, each over the same cell without it, so that a positive value means attraction. The defect is defined by the atoms added and removed, and may take any shape. The main value has the Fermi level at the middle of each method's own gap, and on each side the charge that HSE06 makes stable there, among those found. The cores' own bands keep their filling.", "cell": "A periodic cell of 576 atoms, 10.1 Å long along the line, has two straight dislocations of opposite sign, joined by a ribbon of intrinsic stacking fault. Each lies 11 Å from the nearest other, and the cell was strained to cancel its mean stress, except along the line. One dislocation takes the defect.", "method": "Plane-wave PAW DFT in our DFT code, at 0 K, with no vibrations or spin–orbit coupling. Every run has a cutoff of 330 eV (the middle of its fade, and below the program's default for many elements) and Gaussian smearing of 0.01 eV. r²SCAN relaxed the structures, at its own lattice. The values in HSE06 and a dielectric-dependent r²SCAN hybrid (17.3% exact exchange, which is 1/ε∞ in r²SCAN) are single points on those. Each supercell's energy follows our DFT code's search for lower electronic states, magnetic ones included. The reference is a perfect supercell of 576 atoms with the same length along the line. Forces are under 0.02 eV/Å, at the k-point (¼, ¼, ¼). Charged cells have Kumagai and Oba's correction, with r²SCAN's static permittivity (a mean of 5.8), and the two cells are aligned by the potential at the atoms farthest from the cores. A charge counts only where our own test finds its carriers bound to the defect, and not spread through the cell or along a core. A carrier that only a hybrid's own relaxation would trap is missed.", "search": "At the core the learned potential PET-MAD made 79 relaxations, from unlike sites and from random leaps. At each charge of the main search another learned potential relaxed 56 starts. DFT relaxed 15 structures: the lowest of those and some sites picked for their strain or bonding, and at other charges its own lowest and some with a bond opened. The perfect crystal was searched likewise, with 3 in DFT.", "known_errors": "This kind of calculation missed its small check against measurements. In Si, r²SCAN binds neutral O 44% and neutral B 90% more strongly than measured, and neutral Au 53% more weakly, though measurements average over sites. A weaker check of sites, mostly against images of nitride alloys, passed with 9 of 10: in eight cases in GaN, AlN and diamond (four from one experiment) r²SCAN puts the solute on the observed side of the core, as its size alone would, and in GaN it picks the dislocation that gathers more Al, but not the one that gathers more Mg. Binding energies in other hosts, and the charge levels, are unchecked. In 15 repeats, a cell with 1.8 times the atoms changed r²SCAN's binding by 0.025 eV (3%) on average, and by up to 0.08 eV (20%) for a charged dopant in GaAs. In 5, a longer line changed it by 0.016 eV (1%) on average. In 29 random cases, two searches from different seeds, one twice as wide and neither with exchanges of atoms, gave main values within 0.05 eV in 25. For a vacancy and an interstitial in SiC they differed by 0.6 and 0.7 eV (19 and 66%). In 6 cases the energy at some charge differed by over 0.1 eV, so the other charges and the levels are less sure. On 67 bindings in 14 semiconductors, r²SCAN in VASP differed by 0.024 eV (2%) on average, and at most by 0.18 eV (43%), for Cu in InP. That leaves out five in which VASP ended in another spin state, and those in which it gave no value. In 58 tests of r²SCAN, PBEsol and RPBE on small cells, these settings gave forces within 0.5% of those at 600 eV with the default cores.", "charge": {"at_the_core": -1, "in_the_perfect_crystal": -1}, "binding_energy_eV": {"r²SCAN": 0.54, "HSE06": 0.56, "dielectric-dependent r²SCAN hybrid": 0.57}, "agreement": "All find attraction. They span 0.03 eV, or 5% of their mean size.", "by_charge": {"+1": {"r²SCAN at the core": "leaves holes in a band", "r²SCAN in the perfect crystal": "leaves holes in a band"}, "0": {"r²SCAN at the core": "3 C at 1.51–1.52 Å, 1.0 μB", "r²SCAN in the perfect crystal": "leaves holes in a band"}, "−1": {"r²SCAN at the core": "4 C at 1.53–1.69 Å, 0.0 μB", "r²SCAN in the perfect crystal": "4 C at 1.58 Å, 0.0 μB", "binding_eV": {"r²SCAN": 0.54, "HSE06": 0.56}}}, "charge_levels": {"about": "Transitions between the charges that count, in eV above the perfect crystal's valence edge, so with no shallow, hydrogen-like ones. HSE06 has only the charges that r²SCAN makes stable in or near its gap, at the core or in the crystal. The core's are given only within the window in which the clean core stays neutral, as judged by the clean array's bands and by opening a bond to trap two carriers. Here it's narrowed by a deeper trap, which separate runs found by relaxing a guest's charged form without the guest.", "r²SCAN": {"crystal's_gap": 4.38, "in_the_perfect_crystal": "none found", "window": [0.07, 3.77], "at_the_core": {"0/−1": 0.33}, "binding_eV_with_the_Fermi_level_at_the_window's_ends": [0.8, 0.54]}, "HSE06": {"crystal's_gap": 5.29, "in_the_perfect_crystal": "none found", "window": [0.07, 4.58], "at_the_core": {"0/−1": 0.67}, "binding_eV_with_the_Fermi_level_at_the_window's_ends": [1.16, 0.56]}}, "by_place": {"about": "r²SCAN's binding at each unlike place that it relaxed, with the charge −1 there and in the perfect crystal.", "columns": ["x from the core's middle (Å)", "y", "the clean site's volume (% over the crystal's)", "nearest atoms", "binding (eV)"], "rows": [[-0.3, -1.8, 8.4, "4 C at 1.53–1.69 Å", 0.54], [-0.3, -1.8, 7.0, "4 C at 1.53–1.69 Å", 0.51], [1.2, -1.3, 6.7, "4 C at 1.58–1.66 Å", 0.43], [1.4, 0.2, 9.7, "4 C at 1.60–1.62 Å", 0.37], [0.1, 0.9, 4.5, "4 C at 1.52–1.76 Å", 0.1], [5.2, 6.4, 0.0, "4 C at 1.58 Å", 0.0, "between the dislocations"], [-0.6, 2.9, -6.0, "4 C at 1.53–1.59 Å", -0.4]]}, "structures_in_r²SCAN": {"about": "Of the main states. Atoms are given in Å from the guest, with z along the line, and at the core y normal to {111}. The crystal's nearest neighbours are 1.54 Å apart. A Löwdin charge depends on its basis, and suits only a comparison of the two places.", "clean_core": {"period_ang": 5.03, "in_5.03_ang_of_line": {"rings_of_3_4_5_or_7_atoms": {"5": 3}, "atoms_without_their_four_usual_neighbours": {}}, "shortest_and_longest_bonds_ang": {"C–C": [1.47, 1.71]}, "least_and_greatest_bond_angle_deg": [91, 125]}, "at_the_core": {"ang_from_the_core's_middle": 1.8, "side": "away from the extra half-plane (stretched)", "clean_site's_Voronoi_volume_percent_over_the_crystal's": 8.4, "clean_site's_neighbours": {"C": 4}, "electron's_potential_energy_at_the_clean_site_over_the_far_atoms'_eV": -0.22, "nearest_atoms": "4 C at 1.53–1.69 Å", "ang_off_its_site": 0.02, "host_atoms_that_moved_over_0.3_bonds": 0, "Lowdin_charge_e": -0.02, "moment_added_to_the_cell_muB": 0.0, "charge_correction_eV": 0.2, "atoms": ["B 0.00 0.00 0.00", "C -0.82 0.50 1.19", "C 0.00 -1.62 0.03", "C 1.56 0.49 0.27", "C -0.80 0.52 -1.39", "C -0.97 2.04 0.97", "C 2.26 -0.06 -0.99", "C -0.01 -0.01 -2.52", "C -0.01 -0.01 2.52", "C -2.26 -0.05 1.14", "C 0.73 -2.13 -1.17", "C -1.47 -2.13 -0.04", "C 0.73 -2.13 1.33", "C -2.26 -0.04 -1.40", "C 1.66 2.03 0.53", "C 2.27 -0.07 1.51", "C -0.91 2.04 -1.64"]}, "in_the_perfect_crystal": {"nearest_atoms": "4 C at 1.58 Å", "ang_off_its_site": 0.0, "host_atoms_that_moved_over_0.3_bonds": 0, "Lowdin_charge_e": -0.03, "moment_added_to_the_cell_muB": 0.0, "charge_correction_eV": 0.2, "atoms": ["B 0.00 0.00 0.00", "C 0.74 -0.53 1.29", "C 0.74 -0.53 -1.29", "C 0.00 1.58 0.00", "C -1.49 -0.53 0.00", "C 0.01 -0.01 2.52", "C 0.01 -0.01 -2.52", "C 0.73 -2.06 1.27", "C 2.18 -0.01 1.27", "C 0.73 -2.06 -1.27", "C -1.47 -2.06 0.00", "C 2.18 -0.01 -1.27", "C 1.45 2.07 0.00", "C -0.72 2.07 1.25", "C -2.19 -0.01 1.25", "C -0.72 2.07 -1.26", "C -2.19 -0.01 -1.26"]}}, "run_times": ["r²SCAN relaxation of the host alone in the dipole's cell, with a search for lower electronic states, in our DFT code (576 atoms): 303 s on 8 vCPUs (AMD EPYC).", "a search of a defect's sites and shapes, with the learned potential PET-MAD, 2 runs (576 atoms): 300 to 520 s each on 16 vCPUs (AMD EPYC).", "r²SCAN relaxation of the defect in the dipole's cell, with a search for lower electronic states, in our DFT code, 15 runs (576 atoms): 14 to 56 s each on one H100.", "relaxations with a learned potential, and not DFT, 6 runs (576 atoms): 7 to 16 s each on one shared H100.", "HSE06 single point of the defect in the dipole's cell, with a search for lower electronic states, in our DFT code, 2 runs (576 atoms): 22 to 24 s each on one H100.", "HSE06 single point of the host alone in the dipole's cell, with a search for lower electronic states, in our DFT code (576 atoms): 27 s on one H200.", "r²SCAN relaxation of carriers that the clean core traps, in the dipole's cell, with a search for lower electronic states, in our DFT code, 2 runs (576 atoms): 332 to 744 s each on 8 vCPUs (AMD EPYC).", "dielectric-dependent r²SCAN hybrid single point of the defect in the dipole's cell, with a search for lower electronic states, in our DFT code (576 atoms): 28 s on one H100.", "dielectric-dependent r²SCAN hybrid single point of the host alone in the dipole's cell, with a search for lower electronic states, in our DFT code (576 atoms): 30 s on one H200.", "r²SCAN relaxation of the host alone in the perfect supercell, with a search for lower electronic states, in our DFT code (576 atoms): 261 s on 8 vCPUs (AMD EPYC).", "r²SCAN relaxation of the defect in the perfect supercell, with a search for lower electronic states, in our DFT code, 3 runs (576 atoms): 270 to 514 s each on 8 vCPUs (AMD EPYC).", "HSE06 single point of the defect in the perfect supercell, with a search for lower electronic states, in our DFT code (576 atoms): 23 s on one H200.", "HSE06 single point of the host alone in the perfect supercell, with a search for lower electronic states, in our DFT code (576 atoms): 25 s on one H200.", "dielectric-dependent r²SCAN hybrid single point of the defect in the perfect supercell, with a search for lower electronic states, in our DFT code (576 atoms): 32 s on one H200.", "dielectric-dependent r²SCAN hybrid single point of the host alone in the perfect supercell, with a search for lower electronic states, in our DFT code (576 atoms): 42 s on one H200."]}